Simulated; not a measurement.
{"formula": "BaLaAl2Ge", "space_group": "Cmcm", "property": "orbital make-up of the electronic states", "method": {"name": "r²SCAN, with Löwdin's projections of the states", "program": "our DFT code", "known_error": "In our tests on 61 crystals, our DFT code and VASP agreed within 0.05 eV on a centre and 1 point on a share nine times in ten, but another choice of orbitals often changes a share by 10 to 60% of itself, and typically moves a centre by 0.1 eV, or by 0.3 for an early metal's d and 0.7 for a metal's p."}, "notes": ["Our DFT code projects the states on free atoms' orbitals, made orthogonal by Löwdin's method, and our own script averages over energy, so counts and shares are approximate.", "A shell's centre is the mean energy of the middle 80% of its filled states, over all its element's atoms, and its marks are the means around their 10% and 90% points. Its count includes its share of the bonds, so a formally empty shell has one too.", "Densities of states are of both spins, and are converged to about 5%, except beside narrow peaks and in dips. Those at the Fermi level are averaged over about 0.1 eV, so beside a steep edge they take in its tail.", "The rest of the states lies in shells that aren't named, such as most elements' outer s, or in no orbital, as between the atoms. Most metals' empty p shells aren't projected on, so their neighbours' counts and shares take in part of that weight.", "The empty d shell of Ba is projected on for the shares, and not for the counts.", "The d shells of Ba and La are wide enough to take in part of the neighbours' states, so their weight in the filled states and at the Fermi level can be too high.", "The f shell of La is empty in the free atom, so its count is mixed in from other states, and its weight in the filled states and at the Fermi level depends much on the projection.", "These states are calculated without spin–orbit coupling, which would split Ba 5p."], "structure": {"cell": {"a": 4.238, "b": 28.574, "c": 4.688}, "sites": [["Ba", "4c", 0, 0.2, 0.25], ["La", "4c", 0, 0.5701, 0.25], ["Al", "4c", 0, 0.8881, 0.25], ["Al", "4c", 0, 0.9778, 0.25], ["Ge", "4c", 0, 0.3395, 0.25]], "relaxed_in": "r²SCAN", "starting_structure": "a calculated one, made by putting other elements into a structure from the Materials Project or the Crystallography Open Database and relaxing it with the learned potential PET-OMat"}, "values": {"filled_shells": {"Ba 5p": {"electrons_per_atom": 5.9, "centre_eV": -14.04, "lower_mark_eV": -14.3, "upper_mark_eV": -13.6}, "La 5d": {"electrons_per_atom": 2.2, "centre_eV": -1.52, "lower_mark_eV": -5.5, "upper_mark_eV": -0.2}, "La 4f": {"electrons_per_atom": 0.1, "centre_eV": -1.36, "lower_mark_eV": -4.2, "upper_mark_eV": -0.2}, "Al 3p": {"electrons_per_atom": 2.2, "centre_eV": -2.27, "lower_mark_eV": -6.9, "upper_mark_eV": -0.5}, "Ge 4s": {"electrons_per_atom": 1.5, "centre_eV": -8.21, "lower_mark_eV": -9.0, "upper_mark_eV": -4.3}, "Ge 4p": {"electrons_per_atom": 3.6, "centre_eV": -1.95, "lower_mark_eV": -4.8, "upper_mark_eV": -0.8}}, "states_at_the_fermi_level_per_eV_per_atom": 0.38, "mean_states_per_eV_per_atom_in_ranges_from_the_fermi_level": {"−1.5 to 0 eV": 0.67, "−0.3 to 0 eV": 0.44, "0 to 0.3 eV": 0.41, "0 to 1.5 eV": 0.53}, "shares_at_the_fermi_level_percent": {"La 5d": 36, "Al 3p": 28, "Ba 5d": 21, "Ge 4p": 7, "La 4f": 3, "the rest": 5}, "states_at_the_fermi_level_per_eV_per_atom_of_its_element": {"Ba 5d": 0.4, "La 5d": 0.68, "La 4f": 0.062, "Al 3p": 0.27, "Ge 4s": 0.005, "Ge 4p": 0.14}}, "ground_state": {"method": "r²SCAN", "program": "our DFT code", "energy_above_hull_meV_per_atom": 14, "magnetic_order": "none"}, "notes_on_the_results": {"notes": ["Energies are from the Fermi level, and states are counted down to −12 eV, or −17 for Ba 5p, La 5d, Al 3p, Ge 4s and Ge 4p. A shell may have gaps between its marks, so its centre is a mean and needn't be a level. Weight in a distant band can pull a mark far out, and the centre too.", "Within 1.5 eV of the Fermi level the density of states, per eV and atom and averaged over about 0.1 eV, is highest (0.98) at −0.45 eV. It stays above half of that from −0.72 to −0.23 eV. Within 1.5 eV of the Fermi level it is lowest (0.37) at +0.55 eV."]}, "run_times": {"this_property": ["Our DFT code, r²SCAN single point with density of states, 2 runs (10 atoms, 648 k-points, 3,584-point k-mesh for the density of states): 85 to 88 s each on 16 vCPUs (AMD EPYC).", "Of these, the runs added for the analysis of the shells (methods run: r²SCAN) used 23 vCPU-minutes.", "Of these, the runs added for the analysis of the Fermi level (methods run: r²SCAN) used 23 vCPU-minutes.", "A calculation may also rest on runs that weren't added for it."]}}